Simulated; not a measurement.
{"formula": "Na4SrBr6", "space_group": "Cmcm", "property": "band gap", "method": {"name": "HSE06, without phonons or spin–orbit coupling, but for the values that name the coupling", "program": "dft"}, "notes": ["The change that spin–orbit coupling makes to the gap is from HSE06 made self-consistent with it."], "structure": {"cell": {"a": 4.187, "b": 13.692, "c": 21.001}, "sites": [["Na", "8f", 0, 0.0926, 0.1254], ["Na", "8f", 0, 0.3596, 0.0388], ["Sr", "4c", 0, 0.8404, 0.25], ["Br", "4a", 0, 0, 0], ["Br", "4c", 0, 0.1799, 0.25], ["Br", "8f", 0, 0.2699, 0.5889], ["Br", "8f", 0, 0.4485, 0.1637]], "relaxed_in": "r²SCAN+rVV10", "starting_structure": "a calculated one from the Alexandria database"}, "values": {"band_gap_eV": 5.41, "gap_type": "direct", "valence_top_at": "Γ", "conduction_bottom_at": "Γ", "least_direct_gap_eV": 5.41, "band_gap_with_spin_orbit_eV": 5.28, "least_direct_gap_with_spin_orbit_eV": 5.28}, "ground_state": {"method": "r²SCAN+rVV10", "program": "dft", "energy_above_hull_meV_per_atom": 10, "band_gap_eV": 4.9, "magnetic_order": "none"}, "notes_on_the_results": {"on_the_method": {"known_error": "In our tests on ten ionic halides to which it gave 4 to 6 eV, HSE06 was 1.1 to 2.6 eV narrower than the measured band gap."}}, "run_times": {"this_property": ["HSE06 single point with band energies (22 atoms, 12 k-points, bands at 3 k-points): 16 s on 16 vCPUs (AMD EPYC).", "r²SCAN+SOC single point with band energies (22 atoms, 15 k-points, with a search for the band edges over many further k-points): 42 s on 16 vCPUs (Intel Xeon).", "HSE06+SOC single point (22 atoms, 12 k-points): 1.8 min on 32 vCPUs (Intel Xeon).", "r²SCAN single point (22 atoms, 24 k-points): 16 s on 4 vCPUs (Intel Xeon).", "r²SCAN single point (22 atoms, 96 k-points): 18 s on 16 vCPUs (Intel Xeon).", "r²SCAN single point with band energies (22 atoms, 24 k-points, bands at 43 k-points): 31 s on 16 vCPUs (Intel Xeon).", "r²SCAN single point with band energies (22 atoms, 24 k-points, bands at 4 k-points): 18 s on 4 vCPUs (Intel Xeon).", "Together these used 87 vCPU-minutes."]}}